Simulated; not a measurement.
{"formula": "CaPdP", "space_group": "P-6m2", "property": "plasma frequency and Fermi velocity", "method": {"name": "r²SCAN", "program": "The DFT code and BoltzTraP2 26.3.1", "known_error": "In our tests on 28 metals, its plasma frequencies missed the measured ones by 13% in the median and were mostly too high, most of all in the magnets Fe and FeSn, at 1.7 and 2.6 times the measured."}, "notes": ["BoltzTraP2 interpolated the bands from 280 irreducible k-points. The sums over the Fermi surface are at 300 K, without spin–orbit coupling. The plasma frequency is Drude's, unscreened. All electrons are taken to have one mean free path λ, which isn't calculated. Correlations that make electrons heavier are left out."], "caution": "The crystal's structure or ground state is in some doubt; see the notes after the results.", "structure": {"cell": {"a": 4.07, "c": 12.448}, "sites": [["Ca", "1a", 0, 0, 0], ["Ca", "2g", 0, 0, 0.3337], ["Pd", "1d", "1/3", "2/3", 0.5], ["Pd", "2i", "2/3", "1/3", 0.1662], ["P", "1f", "2/3", "1/3", 0.5], ["P", "2h", "1/3", "2/3", 0.1663]], "relaxed_in": "r²SCAN", "starting_structure": "a calculated one from the Alexandria database"}, "values": {"plasma_frequency_eV": 5.18, "rms_fermi_velocity_1e5_m_per_s": 6.79, "resistivity_times_mean_free_path_1e-16_ohm_m2": 14.9, "lowest_plasma_frequency_eV": 0.7, "highest_plasma_frequency_eV": 6.32, "resistivity_times_mean_free_path_along_best_axis_1e-16_ohm_m2": 10.0, "resistivity_times_mean_free_path_along_worst_axis_1e-16_ohm_m2": 530}, "ground_state": {"method": "r²SCAN", "program": "dft", "energy_above_hull_meV_per_atom": 11, "magnetic_order": "none"}, "notes_on_the_results": {"notes": ["The plasma frequency is 6.32 eV in the ab plane and 0.70 along c, with a root mean square of 5.18. On their own k-mesh, these sums have 0.44 states per eV and atom at the Fermi level.", "The resistivity times λ is 10.0 × 10⁻¹⁶ Ω m² in the ab plane and 530 along c, with a harmonic mean of 14.9.", "The remaining notes are on the crystal's structure and ground state.", "The crystal lies 11 meV per atom above another structure of this formula, one built by analogy with a form of CaPtP, in space group Pmc2_1."]}, "run_times": {"this_property": ["r²SCAN single point with band energies (9 atoms, 400 k-points, bands at 57 k-points): 34 s on 4 vCPUs (Intel Xeon).", "r²SCAN single point with band energies, 4 runs (9 atoms, 400 k-points): from 14 s (bands at 120 k-points) to 26 s (bands at 320 k-points) on 16 vCPUs (Intel Xeon), summing to 84 s.", "BoltzTraP2, band interpolation and Boltzmann transport, 3 runs (9 atoms, 6 bands): from 7 s (57 irreducible k-points) to 8 s (280 irreducible k-points) on 4 vCPUs (Intel Xeon), summing to 22 s.", "Together these used 26 vCPU-minutes."]}}